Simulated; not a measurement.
{"formula": "BaPa2O6", "space_group": "P-3m1", "property": "electric field gradients and quadrupole couplings", "method": {"name": "r²SCAN", "program": "dft", "known_error": "In our tests on 74 crystals, 83 quadrupole couplings of various elements lay typically 10% from the measured ones, and within 25% four times in five, though small ones can be far off."}, "notes": ["The gradients are for atoms at rest. Vzz is the tensor's principal value of largest size. A coupling is the size of eQVzz/h, for the isotope's tabulated quadrupole moment Q (Stone, IAEA, INDC(NDS)-0833, 2021). A site's number counts its element's sites in the structure's order. The gradients are calculated with harder PAW data than usual, which can change the gradients at elements other than Pa by about a tenth.", "Spin–orbit coupling is left out, which can move the gradients at and beside Pa. In our tests it moved some heavy elements' by next to nothing, and Bi's in Bi₂Se₃ by over half.", "The remaining notes are on the crystal's structure and ground state.", "Few compounds of Pa have been made, so a missing competing phase is likelier than usual.", "Where empty 5f levels set the gap, that in r²SCAN can be far narrower than a hybrid functional's, and we haven't tested it against measurement.", "With spin–orbit coupling a gap in r²SCAN is usually too narrow, so it needn't be nearer the real one than the gap without."], "structure": {"cell": {"a": 3.967, "c": 9.801}, "sites": [["Ba", "1a", 0, 0, 0], ["Pa", "2d", "1/3", "2/3", 0.3429], ["O", "2c", 0, 0, 0.2994], ["O", "2d", "1/3", "2/3", 0.1364], ["O", "2d", "1/3", "2/3", 0.5731]], "relaxed_in": "r²SCAN", "starting_structure": "a guess, made by putting other elements into another crystal's structure, and relaxing or resizing it with learned potentials"}, "values": {"sites": {"Ba": {"Vzz_1e21_V_per_m2": -3.72, "asymmetry": 0.0, "isotope": "137Ba", "quadrupole_coupling_size_MHz": 21.2, "highest_NQR_line_MHz": 10.6}, "Pa": {"Vzz_1e21_V_per_m2": -15.8, "asymmetry": 0.0, "Vzz_axis": "along c (towards a neighbouring O)"}, "O1": {"Vzz_1e21_V_per_m2": -1.57, "asymmetry": 0.0, "isotope": "17O", "quadrupole_coupling_size_MHz": 0.973, "highest_NQR_line_MHz": 0.292}, "O2": {"Vzz_1e21_V_per_m2": -0.32, "asymmetry": 0.0, "isotope": "17O", "quadrupole_coupling_size_MHz": 0.201, "highest_NQR_line_MHz": 0.06}, "O3": {"Vzz_1e21_V_per_m2": 0.98, "asymmetry": 0.0, "isotope": "17O", "quadrupole_coupling_size_MHz": 0.605, "highest_NQR_line_MHz": 0.182}}}, "ground_state": {"method": "r²SCAN", "program": "dft", "energy_above_hull_meV_per_atom": 0, "magnetic_order": "none"}, "run_times": {"this_property": ["r²SCAN single point with electric field gradients (9 atoms, 400 k-points, 800 eV cutoff): 21 s on 4 vCPUs (AMD EPYC)."]}}